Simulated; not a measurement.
{"formula": "Ca2Al2O5", "space_group": "Ima2", "property": "Seebeck coefficient against doping and temperature", "of": {"carriers": "electrons"}, "method": {"name": "Boltzmann equation at a constant relaxation time, on HSE06's bands with spin–orbit coupling, as our own script fitted them to its levels and r²SCAN's", "program": "The DFT code and BoltzTraP2 26.3.1", "known_error": "In our only tests with gaps over 1 eV in r²SCAN, on three oxides and TiCoSb, whose gaps reach 2.2 eV, it fell short of all 14 measured coefficients, typically by a third."}, "notes": ["BoltzTraP2 interpolated the bands from 191 k-points that symmetry leaves distinct, and misses further points near the edges by about 1 meV.", "Each mass is that of one parabolic band with as many electrons and the same conductivity or Seebeck coefficient.", "The values without an axis are for grains of all orientations side by side.", "While one sign of carrier conducts, the coefficient depends on how the relaxation time changes with energy, and not on its length. The second set of values has scattering in proportion to the density of states, which in doped crystals missed measurements by more, nearly always falling short, and sometimes had the wrong sign.", "The highest power factor is sought among the dopings of 10¹⁷ to 10²¹ per cm³ that give the coefficient the carriers' own sign, and leave the Fermi level within 0.5 eV of the gap.", "Doping only moves the Fermi level in the static crystal's bands, which is crude at 10²¹ per cm³. Phonon drag and polarons are left out, and whether the crystal can be so doped or so heated isn't calculated.", "The remaining notes are on the crystal's structure and ground state.", "The measured crystal that matches it was made under high pressure, and may be only metastable at normal pressure.", "The gap in r²SCAN is typically 20 to 30% too narrow, by our tests."], "caution": "Some of these results are doubtful; see the notes after them.", "structure": {"cell": {"a": 14.376, "b": 5.403, "c": 5.227}, "sites": [["Ca", "8c", 0.1073, 0.0245, 0], ["Al", "4a", 0, 0, 0.4937], ["Al", "4b", 0.25, 0.5745, 0.043], ["O", "4b", 0.25, 0.6364, 0.3795], ["O", "8c", 0.0103, 0.7477, 0.2448], ["O", "8c", 0.1412, 0.0561, 0.4794]], "relaxed_in": "r²SCAN", "starting_structure": "a measured one from the Crystallography Open Database"}, "values": {"net_doping_per_cm3": [1e+18, 1e+19, 1e+20, 1e+21], "seebeck_coefficient_microvolt_per_K": {"300 K": [-396, -206, -65, null], "600 K": [-487, -292, -120, null], "900 K": [-541, -344, -162, null]}, "seebeck_coefficient_with_scattering_by_density_of_states_microvolt_per_K": {"300 K": [-346, -163, -39, null], "600 K": [-436, -242, -79, null], "900 K": [-487, -291, -113, null]}, "seebeck_coefficient_by_axis_microvolt_per_K": {"a": {"300 K": [-395, -205, -64, null], "600 K": [-485, -289, -116, null], "900 K": [-536, -339, -155, null]}, "b": {"300 K": [-397, -207, -66, null], "600 K": [-488, -293, -122, null], "900 K": [-543, -347, -165, null]}, "c": {"300 K": [-397, -207, -66, null], "600 K": [-488, -293, -121, null], "900 K": [-543, -347, -164, null]}}, "conductivity_over_relaxation_time_1e18_per_ohm_m_s": {"300 K": [0.058, 0.58, 5.4, null], "600 K": [0.056, 0.55, 5.3, null], "900 K": [0.053, 0.53, 5.0, null]}, "conductivity_over_relaxation_time_by_axis_1e18_per_ohm_m_s": {"a": {"300 K": [0.057, 0.56, 5.2, null], "600 K": [0.054, 0.53, 5.0, null], "900 K": [0.05, 0.5, 4.7, null]}, "b": {"300 K": [0.057, 0.57, 5.4, null], "600 K": [0.055, 0.55, 5.2, null], "900 K": [0.053, 0.53, 5.1, null]}, "c": {"300 K": [0.061, 0.6, 5.7, null], "600 K": [0.058, 0.58, 5.6, null], "900 K": [0.056, 0.56, 5.4, null]}}, "fermi_level_above_the_conduction_band_bottom_eV": {"300 K": [-0.05, 0.02, 0.16, null], "600 K": [-0.16, -0.04, 0.14, null], "900 K": [-0.3, -0.11, 0.11, null]}, "conductivity_mass_in_electron_masses": {"300 K": [0.48, 0.49, 0.52, null], "600 K": [0.51, 0.51, 0.54, null], "900 K": [0.53, 0.53, 0.56, null]}, "seebeck_mass_in_electron_masses": {"300 K": [0.47, 0.47, 0.48, null], "600 K": [0.48, 0.48, 0.48, null], "900 K": [0.48, 0.48, 0.49, null]}, "highest_power_factor_over_relaxation_time_1e10_W_per_m_K2_s": {"300 K": 2.8, "600 K": 7.6, "900 K": 13}, "doping_at_that_power_factor_per_cm3": {"300 K": 3e+19, "600 K": 8e+19, "900 K": 1e+20}, "seebeck_coefficient_at_that_power_factor_microvolt_per_K": {"300 K": -130, "600 K": -137, "900 K": -141}, "gap_of_these_bands_eV": 5.3}, "ground_state": {"method": "r²SCAN", "program": "dft", "energy_above_hull_meV_per_atom": 0, "magnetic_order": "none"}, "notes_on_the_results": {"notes": ["The bands are r²SCAN's, corrected by a fit to HSE06's own levels at 41 k-points. Near the edges the fit misses a point that is left out of it by about 1 meV, on average.", "The bands have a gap of 5.30 eV, against a gap of 4.34 eV in r²SCAN with spin–orbit coupling.", "Within 0.3 eV of their bottom, the conduction bands have minima at Γ (one valley).", "A null Seebeck coefficient at one doping is where the Fermi level would lie over 0.5 eV beyond the gap, which wasn't calculated."]}, "run_times": {"this_property": ["r²SCAN+SOC single point with band energies, 4 runs (18 atoms, 72 k-points): from 21 s (bands at 11 k-points) to 65 s (bands at 89 k-points) on 16 vCPUs (AMD EPYC), summing to 3.0 min.", "Gaussian-process model of a hybrid's correction to the bands, 3 runs: 2 s each on 4 vCPUs (AMD EPYC), summing to 6 s.", "HSE06+SOC single point with band energies, 2 runs (18 atoms, 32 k-points, light settings): 12 min (bands at 12 k-points) and 23 min (bands at 18 k-points) on 16 vCPUs.", "BoltzTraP2, band interpolation and Boltzmann transport (18 atoms, 14 bands, 191 irreducible k-points): 5 s on 4 vCPUs (AMD EPYC).", "BoltzTraP2, band interpolation and search for valleys (18 atoms, 14 bands, 191 irreducible k-points): 2 s on 4 vCPUs (AMD EPYC).", "Together these used 10 vCPU-hours."]}}